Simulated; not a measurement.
{"material": "amorphous SiO₂/largely crystalline HfO₂ with an oxide layer of 75% Dy and 25% Sr", "family": "dipole layers between amorphous silica and largely crystalline hafnia", "design": {"dopant": "Dy", "codopant": "Sr", "share": 25}, "added_cations_1e14_per_cm2": {"Dy": 5.44, "Sr": 1.81}, "method": "Learned potentials made this structure. NEP89 quenched the two films, and PET-MAD relaxed them, and then, with every mass set to 25 u, melted the middle of the stack at 5000 K, held it at 3200 K for 4.5 ps, cooled it to 1400 K in 9 ps and then to 100 K, and relaxed it. r²SCAN in our DFT code at 500 eV (PAW, Γ point, dipole correction) then relaxed it for up to 12 steps, towards 0.12 eV/Å. Atoms tagged 0 stayed where the potentials put them, and those tagged 2 moved as one body. The undoped stacks' and crystalline oxides' values were calculated beforehand in our DFT code, with the same PAW files. A threshold shift is the vacuum step of a blank, which is the same stack with a layer of HfO₂, less this stack's. The learned potential is poor for open 4f shells, so it melted Y in place of Dy, and only the DFT relaxation tells the two apart. There Dy is trivalent, with its 4f electrons held in the core, so their levels are left out of the gap.", "check_against_measurements": "This method missed its check: for six elements, differences between mean shifts were 0.32 V off, where 0.25 was allowed and predicting no change gives 0.44. That supports a large change's direction, and not its size. The other quantities are unchecked. Measured with Dy alone, in other stacks: about −0.25 V from a 1 nm cap, of which an unknown share reached the interface (Van Elshocht et al., Journal of Vacuum Science and Technology B 27, 209, 2009). Measured with Sr alone, in other stacks: the most negative of five caps of unknown dose (Kirsch et al., Applied Physics Letters, 2008), whose shifts were 0.25 to 0.6 V in size (Sivasubramani et al., VLSI Symposium 2007).", "limits": "There is no silicon channel, gate metal or fixed charge, and the layer was put at the interface by hand. The potentials have no explicit long-range electrostatics. PET-MAD's energies favour large dipoles more than r²SCAN's do, so it probably exaggerates differences between layers. The slab's free faces can set its gap. The melt's height is fixed by an assumed volume for each oxide, which the added thickness mostly repeats.", "note": "This is one small glass. Its step scatters from glass to glass by 0.6 to 1.2 V, depending on the layer, so only the mean of many is a prediction. A state's shares are as our DFT code divides it among the atoms, and another division would give other shares.", "caution": "Some of these results are doubtful; see the notes after them.", "zero_of_the_shifts": "The blank only adds HfO₂ to HfO₂, which should shift nothing, yet its vacuum step lies 0.26 ± 0.05 V from that of the stack with no layer, for an unknown cause. So the zero of these shifts is unsure by about that much, and those from the blank were mostly more negative than the measured ones.", "threshold_shift_of_all_cells_V": {"mean": -0.654, "standard_error": 0.077, "cells": 128, "mean_from_the_stack_with_no_layer": -0.39}, "r2SCAN": {"vacuum_step_hafnia_less_silica_eV": -1.02, "slab_gap_eV": 3.831, "highest_filled_state_shares": {"O": 0.96, "Si": 0.0, "Hf": 0.02, "Dy": 0.02, "Sr": 0.0}, "lowest_empty_state_shares": {"O": 0.45, "Si": 0.0, "Hf": 0.48, "Dy": 0.07, "Sr": 0.0}, "threshold_shift_V": -0.602, "largest_force_left_eV_per_angstrom": 0.061, "dopants": {"Dy": {"effective_coordination_number": 5.44, "oxygen_bond_angstrom": 2.257, "share_of_its_oxygens_on_Si": 0.45, "share_of_its_oxygens_on_Hf": 0.66}, "Sr": {"effective_coordination_number": 5.46, "oxygen_bond_angstrom": 2.589, "share_of_its_oxygens_on_Si": 0.56, "share_of_its_oxygens_on_Hf": 0.78}}, "Si_O_Si_bridges": 40, "oxygens_on_one_Si": 16, "O_O_bonds": 0}, "structure_from_the_learned_potentials": {"cell_angstrom": [10.5, 10.5, 29.0], "elements": "O Si O Si O O O Si Si Si Si O O O O O O O Si O O O O O O O O Si Si O O O Si Si Si Si O O O O O Si O Si Si O O Si O O O Si Si Si O O Si O O O O O O O O O O Si Si O O Si O O O O Hf O Hf O Hf O O O O O O O Hf O O O O Hf O Hf Hf Hf Hf Hf O O O O O O O O Hf Hf O O O O O O O O Hf Hf O O Hf O Hf O O Hf O Hf O Hf O O Hf O Hf O Hf Hf O Hf O O Dy O Dy Dy Sr O Dy O O O O Dy Sr O O O O O Dy", "tags": "1110001101110111100011001101110100101100111100011110000000010000010000011221121111111212211212212211222212111121112221121222222221121121221211221111111111111111111", "positions_angstrom": [[9.717, 3.667, 14.721], [8.911, 7.56, 13.666], [7.346, 1.724, 10.428], [8.991, 2.382, 6.303], [5.299, 9.043, 7.202], [9.316, 6.219, 5.217], [0.042, 0.596, 17.775], [7.55, 9.597, 17.909], [4.609, 7.704, 7.785], [2.431, 3.193, 11.112], [7.657, 0.704, 11.777], [1.158, 2.697, 11.912], [9.418, 9.768, 7.564], [7.867, 8.064, 18.344], [6.898, 5.606, 9.641], [1.129, 5.801, 11.565], [4.32, 5.193, 9.491], [3.86, 3.095, 8.09], [1.38, 1.75, 6.662], [6.755, 5.609, 5.21], [4.342, 7.601, 17.462], [4.925, 7.666, 9.375], [10.026, 8.776, 5.216], [5.055, 3.831, 5.951], [9.259, 4.59, 12.35], [9.401, 0.922, 9.251], [8.08, 2.36, 7.657], [5.424, 6.252, 10.041], [10.046, 5.802, 11.468], [1.373, 0.172, 10.248], [10.437, 7.407, 7.415], [7.781, 1.776, 12.988], [5.292, 5.45, 5.883], [2.692, 6.386, 6.234], [2.615, 0.903, 9.401], [8.342, 5.941, 8.843], [5.323, 6.369, 11.637], [9.52, 5.6, 9.903], [0.071, 2.704, 6.575], [8.96, 0.892, 5.598], [2.045, 4.019, 9.727], [5.513, 8.192, 16.492], [3.492, 4.05, 12.008], [10.257, 10.462, 10.248], [9.948, 10.167, 6.066], [8.339, 5.241, 7.402], [8.464, 3.611, 5.384], [7.842, 1.305, 8.893], [9.915, 8.51, 14.479], [3.537, 0.559, 17.87], [6.565, 10.073, 11.931], [4.161, 2.634, 6.568], [5.199, 0.071, 7.717], [8.218, 5.172, 5.783], [0.951, 0.298, 6.064], [2.693, 2.35, 5.896], [10.4, 7.28, 5.784], [2.547, 5.174, 7.327], [3.906, 0.121, 8.695], [10.148, 8.885, 9.839], [8.208, 7.57, 8.684], [5.4, 6.366, 7.25], [3.919, 6.022, 5.2], [6.625, 0.3, 8.425], [1.715, 1.569, 8.225], [3.27, 1.887, 10.512], [4.995, 1.237, 6.591], [9.597, 8.398, 8.414], [3.162, 4.442, 8.655], [3.12, 7.67, 7.128], [1.366, 6.71, 5.382], [8.724, 4.684, 13.925], [0.242, 2.61, 20.196], [1.826, 9.759, 23.796], [1.827, 6.261, 23.8], [9.008, 6.143, 14.619], [6.815, 3.654, 18.633], [1.825, 2.759, 23.796], [4.35, 7.807, 19.543], [10.361, 7.683, 17.506], [1.774, 10.183, 18.294], [1.569, 4.567, 18.996], [5.615, 2.907, 20.216], [5.822, 6.534, 20.146], [3.144, 7.837, 13.029], [4.232, 4.512, 21.787], [6.03, 9.499, 17.332], [9.481, 4.517, 21.785], [2.977, 8.01, 23.372], [2.366, 8.46, 19.027], [7.867, 10.486, 19.213], [9.485, 8.009, 21.787], [5.052, 2.767, 15.456], [2.974, 1.01, 23.369], [6.752, 1.012, 21.983], [2.787, 5.895, 12.795], [0.391, 9.759, 22.267], [5.642, 6.261, 22.271], [10.235, 9.828, 15.955], [1.311, 6.734, 18.566], [9.478, 1.016, 21.784], [1.506, 4.512, 21.982], [9.518, 9.763, 23.735], [9.516, 2.764, 23.736], [8.107, 5.287, 19.087], [9.519, 6.261, 23.742], [7.275, 4.188, 16.789], [8.544, 2.728, 18.959], [9.61, 0.975, 19.584], [10.018, 4.289, 19.372], [6.756, 4.512, 21.981], [5.167, 9.677, 20.104], [3.089, 6.3, 19.855], [4.561, 4.232, 17.959], [4.228, 1.011, 21.786], [7.078, 6.261, 23.799], [4.268, 9.762, 23.744], [2.202, 3.09, 16.233], [3.927, 2.468, 16.992], [8.223, 1.012, 23.368], [3.158, 2.325, 19.495], [4.268, 6.259, 23.74], [8.228, 8.01, 23.371], [1.511, 8.01, 21.98], [2.974, 4.509, 23.37], [7.075, 2.763, 23.797], [6.758, 8.01, 21.982], [5.638, 2.762, 22.27], [7.077, 9.76, 23.797], [4.769, 1.111, 19.55], [5.85, 1.859, 17.954], [5.639, 9.76, 22.271], [10.141, 4.825, 17.366], [1.7, 9.426, 16.404], [0.389, 2.762, 22.267], [4.086, 5.859, 14.415], [8.226, 4.512, 23.37], [1.503, 1.01, 21.98], [3.431, 4.302, 19.701], [0.391, 6.262, 22.271], [2.062, 6.1, 16.797], [1.042, 4.603, 15.897], [4.233, 8.017, 21.789], [4.265, 2.761, 23.739], [5.438, 8.325, 12.916], [9.361, 0.26, 11.632], [8.566, 6.37, 16.987], [10.083, 2.052, 13.13], [5.997, 3.679, 11.905], [4.822, 8.657, 15.099], [8.105, 7.134, 20.181], [1.466, 5.714, 14.285], [7.379, 7.934, 13.632], [7.144, 4.374, 13.952], [10.212, 0.853, 14.817], [5.597, 4.954, 15.557], [7.423, 1.883, 15.616], [9.429, 7.14, 12.172], [6.537, 6.954, 16.241], [10.417, 6.259, 20.081], [0.474, 10.06, 20.087], [8.325, 10.11, 16.586], [2.783, 7.643, 15.327]]}, "structure_after_r2SCAN": {"cell_angstrom": [10.5, 10.5, 29.0], "elements": "O Si O Si O O O Si Si Si Si O O O O O O O Si O O O O O O O O Si Si O O O Si Si Si Si O O O O O Si O Si Si O O Si O O O Si Si Si O O Si O O O O O O O O O O Si Si O O Si O O O O Hf O Hf O Hf O O O O O O O Hf O O O O Hf O Hf Hf Hf Hf Hf O O O O O O O O Hf Hf O O O O O O O O Hf Hf O O Hf O Hf O O Hf O Hf O Hf O O Hf O Hf O Hf Hf O Hf O O Dy O Dy Dy Sr O Dy O O O O Dy Sr O O O O O Dy", "tags": "1110001101110111100011001101110100101100111100011110000000010000010000011221121111111212211212212211222212111121112221121222222221121121221211221111111111111111111", "positions_angstrom": [[9.884, 3.785, 14.639], [9.107, 7.696, 13.485], [7.389, 1.757, 10.41], [8.991, 2.382, 6.303], [5.299, 9.043, 7.202], [9.316, 6.219, 5.217], [0.384, 0.712, 17.559], [7.878, 9.727, 17.71], [4.609, 7.704, 7.785], [2.447, 3.191, 11.063], [7.682, 0.763, 11.741], [1.156, 2.675, 11.797], [9.418, 9.768, 7.564], [8.254, 8.203, 18.123], [6.914, 5.63, 9.641], [1.306, 5.902, 11.402], [4.307, 5.195, 9.475], [3.86, 3.095, 8.09], [1.38, 1.75, 6.662], [6.755, 5.609, 5.21], [4.738, 7.584, 17.233], [4.935, 7.646, 9.37], [10.026, 8.776, 5.216], [5.055, 3.831, 5.951], [9.476, 4.684, 12.286], [9.414, 0.916, 9.233], [8.08, 2.36, 7.657], [5.432, 6.212, 10.029], [10.215, 5.872, 11.347], [1.389, 0.158, 10.237], [10.437, 7.407, 7.415], [7.79, 1.804, 12.986], [5.292, 5.45, 5.883], [2.692, 6.386, 6.234], [2.619, 0.898, 9.394], [8.342, 5.941, 8.843], [5.22, 6.373, 11.613], [9.592, 5.626, 9.829], [0.071, 2.704, 6.575], [8.96, 0.892, 5.598], [2.034, 4.004, 9.694], [5.836, 8.329, 16.28], [3.458, 4.033, 12.003], [10.27, 10.469, 10.239], [9.948, 10.167, 6.066], [8.339, 5.241, 7.402], [8.464, 3.611, 5.384], [7.849, 1.308, 8.89], [10.076, 8.702, 14.274], [3.918, 0.624, 17.603], [6.558, 10.162, 11.86], [4.161, 2.634, 6.568], [5.199, 0.071, 7.717], [8.218, 5.172, 5.783], [0.951, 0.298, 6.064], [2.693, 2.35, 5.896], [10.4, 7.28, 5.784], [2.547, 5.174, 7.327], [3.906, 0.121, 8.695], [10.159, 8.895, 9.826], [8.208, 7.57, 8.684], [5.4, 6.366, 7.25], [3.919, 6.022, 5.2], [6.625, 0.3, 8.425], [1.715, 1.569, 8.225], [3.289, 1.883, 10.495], [4.995, 1.237, 6.591], [9.597, 8.398, 8.414], [3.162, 4.442, 8.655], [3.12, 7.67, 7.128], [1.366, 6.71, 5.382], [8.923, 4.839, 13.84], [0.601, 2.692, 19.956], [2.195, 9.851, 23.554], [2.196, 6.353, 23.559], [9.28, 6.309, 14.467], [7.19, 3.826, 18.498], [2.193, 2.85, 23.555], [4.71, 7.9, 19.315], [10.744, 7.774, 17.273], [2.128, 10.284, 18.035], [1.919, 4.657, 18.797], [5.964, 2.998, 19.98], [6.194, 6.617, 19.897], [3.282, 7.972, 12.946], [4.6, 4.603, 21.545], [6.344, 9.611, 17.162], [9.849, 4.609, 21.544], [3.346, 8.102, 23.13], [2.753, 8.56, 18.743], [8.179, 10.625, 19.015], [9.853, 8.101, 21.546], [5.341, 2.966, 15.188], [3.342, 1.101, 23.128], [7.121, 1.104, 21.742], [3.004, 6.033, 12.592], [0.76, 9.851, 22.025], [6.01, 6.353, 22.03], [10.534, 9.985, 15.73], [1.668, 6.827, 18.35], [9.846, 1.108, 21.542], [1.875, 4.603, 21.74], [9.886, 9.855, 23.493], [9.884, 2.856, 23.495], [8.488, 5.408, 18.921], [9.888, 6.353, 23.501], [7.569, 4.422, 16.672], [8.894, 2.842, 18.72], [9.966, 1.076, 19.354], [10.381, 4.392, 19.166], [7.125, 4.604, 21.739], [5.528, 9.765, 19.863], [3.454, 6.397, 19.635], [4.87, 4.37, 17.714], [4.596, 1.102, 21.545], [7.447, 6.352, 23.558], [4.637, 9.854, 23.503], [2.526, 3.164, 16.018], [4.25, 2.566, 16.768], [8.592, 1.103, 23.127], [3.56, 2.425, 19.15], [4.637, 6.35, 23.498], [8.596, 8.102, 23.129], [1.88, 8.102, 21.739], [3.342, 4.6, 23.129], [7.444, 2.855, 23.556], [7.127, 8.101, 21.741], [6.006, 2.854, 22.029], [7.446, 9.852, 23.556], [5.169, 1.193, 19.27], [6.215, 2.013, 17.695], [6.008, 9.852, 22.03], [10.484, 4.934, 17.177], [2.004, 9.557, 16.155], [0.757, 2.853, 22.026], [4.356, 5.914, 14.205], [8.594, 4.603, 23.128], [1.871, 1.102, 21.738], [3.773, 4.402, 19.48], [0.759, 6.354, 22.029], [2.421, 6.128, 16.608], [1.351, 4.674, 15.7], [4.602, 8.108, 21.548], [4.634, 2.852, 23.497], [5.583, 8.379, 12.774], [9.366, 0.285, 11.619], [8.921, 6.498, 16.783], [10.081, 2.18, 13.0], [5.728, 3.43, 12.614], [5.057, 8.777, 14.934], [8.477, 7.267, 19.962], [1.716, 5.825, 14.121], [7.57, 8.021, 13.396], [7.352, 4.57, 13.949], [10.54, 1.037, 14.653], [5.781, 5.231, 15.621], [7.769, 2.12, 15.6], [9.641, 7.236, 12.021], [6.93, 7.17, 15.99], [10.781, 6.371, 19.858], [0.831, 10.15, 19.841], [8.635, 10.277, 16.399], [3.024, 7.736, 15.148]]}, "notes_on_the_results": {"known_limit": "Where our DFT code holds a lanthanide's 4f shell in the core, it uses pslibrary's PAW files with an added f projector. That projector was set by agreement with VASP, so a repeat in VASP isn't wholly independent. "}, "run_times": ["melt and quench of 2 cells with the learned potential PET-MAD, 64 runs (163 atoms): 3,008 to 5,317 s each on 4 vCPUs (AMD EPYC, Intel Xeon).", "r²SCAN relaxation in our DFT code, 128 runs (163 atoms): 132 to 800 s each on 16 vCPUs (AMD EPYC, Intel Xeon).", "HSE06 single point in our DFT code, 4 runs (163 atoms): 485 to 1,202 s each on 16 vCPUs (AMD EPYC, Intel Xeon)."]}